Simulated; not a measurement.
{"formula": "CsNaSnF6", "space_group": "P312", "property": "refractive index and optical absorption", "method": {"name": "r²SCAN by independent particles, moved to HSE06's gap, without excitons, local fields, phonons or spin–orbit coupling", "program": "dft", "known_error": "In our tests on 54 crystals with direct gaps over 1.2 eV, it missed the refractive index measured below the gap by 3% on average, while Abbe numbers were about a quarter too high, and absorption near the edge was often only half the measured."}, "notes": ["The onsets rest on HSE06's gap, which is too narrow in such halides, and leave out excitons, which lower a real edge and so take back part of that error. In our tests on five, that gap lay from 1.5 eV under the measured edge of absorption to 0.3 above it.", "The remaining notes are on the crystal's structure and ground state.", "The gap of a halide in r²SCAN is typically 25 to 35% too narrow, by our tests."], "structure": {"cell": {"a": 5.815, "c": 6.305}, "sites": [["Cs", "1a", 0, 0, 0], ["Na", "1d", "1/3", "2/3", 0.5], ["Sn", "1f", "2/3", "1/3", 0.5], ["F", "6l", 0.4007, 0.0415, 0.6784]], "relaxed_in": "r²SCAN", "starting_structure": "a calculated one from the Alexandria database"}, "values": {"refractive_index_at_long_wavelengths": 1.37, "electronic_permittivity": 1.88, "refractive_index_at_589_nm": 1.38, "refractive_index_at_589_nm_by_polarisation": {"across c": 1.38, "along c": 1.37}, "birefringence_at_long_wavelengths": 0.002, "birefringence_at_589_nm": 0.001, "abbe_number": 85, "onset_of_direct_absorption_at_1_per_μm_eV": 8.18, "onset_above_band_gap_eV": 0.34, "onset_of_direct_absorption_at_10_per_μm_eV": 8.55, "direct_absorption_at_589_nm_per_μm": 0, "efficiency_of_an_ideal_solar_cell_0.5_μm_thick_by_direct_absorption_percent": 0.0}, "ground_state": {"method": "r²SCAN", "program": "dft", "energy_above_hull_meV_per_atom": 25, "magnetic_order": "none"}, "notes_on_the_results": {"notes": ["Every transition is moved up by 1.34 eV, which makes the least direct gap 7.83 eV, as in HSE06. That is also its band gap.", "The transition across r²SCAN's least direct gap, at Γ, is weak: its Kane energy 2|p|²/m is 0.36 eV, as a mean over polarisations (0.00 across c and 1.1 along c). The first transition at that point whose mean Kane energy is 1 eV or more lies 0.51 eV higher.", "Direct absorption that is under 1 per μm, but can still matter in a thick piece, begins at the least direct gap of 7.83 eV.", "Some polarisation reaches 1 per μm at 7.89 eV, and at 8.31 eV all of them do, a spread of 0.42 eV. By axis, it is first reached at 8.31 eV across c and 7.89 eV along c.", "Up to 15 eV, the mean ε₂, smoothed by 0.1 eV, has peaks of 1.4 at 9.4 eV, 1.6 at 11.2 eV, 1.4 at 13.1 eV and 1.8 at 14.6 eV.", "The remaining notes are on the crystal's structure and ground state.", "The crystal lies 25 meV per atom above another structure of this formula, a measured one (COD 1534509) in space group Pbcn."]}, "run_times": {"this_property": ["HSE06 single point with band energies (9 atoms, 48 k-points, bands at 3 k-points): 28 s on 16 vCPUs (Intel Xeon).", "r²SCAN single point with independent-particle optics (9 atoms, 5×5×5 k-mesh, 76 bands, k·p interpolation between the k-points): 43 s on 4 vCPUs (Intel Xeon).", "r²SCAN single point with independent-particle optics (9 atoms, 5×5×5 k-mesh, 1 k-point for the optics, 24 empty bands): 16 s on 4 vCPUs (Intel Xeon).", "Together these used 11 vCPU-minutes."]}}